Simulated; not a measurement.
{"material": "perovskite BaTiO₃ with 1 Ga for Ti and 1 Ta for Ti in 8 formula units, in the lowest arrangement found, stress-free", "wanted": "its permittivity, soft modes and gap, as a capacitor's dielectric", "series": ["perovskite ATiO₃ with 1 Ga for Ti and 1 Ta for Ti in 8 formula units, in the lowest arrangement found, stress-free: A changes", "perovskite BaTiO₃ with 1 M for Ti and 1 Ta for Ti in 8 formula units, in the lowest arrangement found, stress-free: M changes", "perovskite BaTiO₃ with 1 Ga for Ti and 1 M for Ti in 8 formula units, in the lowest arrangement found, stress-free: M changes", "perovskite BaTiO₃ with 1 Ga for Ti in 8 formula units, made neutral, in the lowest arrangement found, stress-free: what makes it neutral changes", "perovskite BaMO₃ with 1 Ga for M and 1 Ta for M in 8 formula units, in the lowest arrangement found, stress-free: M changes"], "method": "Plane-wave PAW DFT in VASP 6.6.1 (a patched build, r10), at 0 K and without spin, in a neutral periodic cell, Ba₈Ti₆GaTaO₂₄. It has a cutoff of 600 eV, mostly the GW potentials, a correction for Pulay stress, and 8 k-points, moved a quarter of a step off Γ. The learned potential PET-MAD relaxed all 3 distinct arrangements of the added and missing atoms. It then searched for distortions from 40 shaken starts, and PBEsol relaxed its lowest 3 minima and went on from the lowest. As the cell repeats, its added Ta and Ga atoms form endless rows of sites under 4 Å apart. Each functional relaxed the atoms and the lattice itself, and went on downhill wherever a vibration at Γ was unstable, alone or with a strain, whose stiffness was taken from the learned potential. So only distortions with this cell's period were tried. Force constants are by central differences: along all 117 directions in PBEsol, and along the soft and polar ones (9 in r²SCAN+rVV10 and 15 in the LDA) in the others, with PBEsol's between the rest. Optical permittivities and Born charges are by perturbation theory, which VASP doesn't have for meta-GGAs. So each permittivity that is labelled r²SCAN+rVV10 has that functional's structure and forces, but PBEsol's optical part and Born charges on that structure. For fields of 1 MV/cm, the atoms are relaxed at fixed strain under the field's forces on their zero-field Born charges, with the symmetry that the field leaves. Gaps are on a finer mesh through Γ. A hybrid's is for the r²SCAN+rVV10 structure, as PBEsol's gap there plus the hybrid's change from it on a coarse mesh. The dielectric-dependent hybrid is PBE0 with its share of exact exchange set to 1 over PBEsol's mean optical permittivity there. In r²SCAN+rVV10 the force on an atom of Ga has a numerical ripple as it crosses the real-space grid. That was measured by sliding the whole crystal rigidly, at one k-point, and taken off the force constants, though some of it remains in the structure and in the values in a field. ", "definitions": "Permittivities are relative and at fixed strain, for one domain with classical ions at 0 K, and have no part from moving walls, hopping defects or carriers. a, b and c are the conventional axes of the ideal perovskite structure, as this cell deforms them. Where it shears them, values along a, b and c are along the three perpendicular directions that lie nearest to them. A mean is a third of the trace. A numerical range is for every force constant being 0.1 eV/Å² stiffer or softer, and a permittivity is given as over a value where a direction that carries a dipole is too flat to resolve. The permittivity between two fields is the change in electric displacement over the change in field, each applied to the relaxed cell. An axis's soft mode is the lowest transverse vibration that gives at least a tenth of the ions' permittivity along it, or else the one that gives most. Where several give about a tenth, a slight change in the forces can change which that is. A negative frequency is an imaginary one. A polar distortion is one that allows a polarisation which the ions on their ideal sites wouldn't, and may be only a dopant's off-centring. Shifts are from the nearest ideal sites, less the anions' mean shift. Their polarisation has no part from the electrons, and includes that of the atoms that move around a dopant or vacancy, which isn't ferroelectricity. Space groups hold within 0.012 Å, and coordinations are Hoppe's effective ones. A cell's framework is the bonds of the cations on Ti's sites, up to 1.3 times each one's mean length. The cell counts as its phase while it keeps most of the ideal framework's bonds, gains few others, and keeps roughly its shape, so it may be tilted, distorted, or rebuilt around a dopant.", "known_errors": ["Against measurements, where the first method is judged by marks that were set beforehand. In these checks alone, a cell with any polar distortion counts as having a 1/ε of 0, since none of the measured crystals is ferroelectric.", "1/ε of titanates and KTaO₃ at room temperature, in r²SCAN+rVV10, PBEsol and the LDA: 5 values are off by a mean 46%, 61% and 32%, or with signs −43%, −61% and −12% (mark 20%). That misses. Scored again afterwards, with each polar cell's own permittivity: 5 values are off by a mean 36%, 42% and 32%, or with signs −33%, −41% and −12%.", "1/ε of rutile, titanates and BaZrO₃ under 50 K, in r²SCAN+rVV10, PBEsol and the LDA: 6 values are off by a mean 32%, 49% and 31%, or with signs −27%, −49% and −2.7% (mark 20%). That misses.", "1/ε between undoped oxides or their axes, in r²SCAN+rVV10, PBEsol and the LDA: 20 changes are off by 23%, 24% and 26% of their mean size (mark 50%); the sign is right in 20, 20 and 20 of 20 (mark 80%). That passes. Scored again afterwards, with each polar cell's own permittivity: 20 changes are off by 24%, 26% and 26% of their mean size; the sign is right in 20, 19 and 20 of 20.", "1/ε with doping or alloying, in rutile, perovskites and MgO, where Al in rutile has only a sign, in r²SCAN+rVV10, PBEsol and the LDA: 7 changes are off by 132%, 122% and 136% of their mean size (mark 50%); the sign is right in 8, 5 and 7 of 10 (mark 80%). That misses. Scored again afterwards, with each polar cell's own permittivity: 7 changes are off by 62%, 72% and 63% of their mean size; the sign is right in 8, 6 and 7 of 10.", "Whether a crystal, alloy or strained film is ferroelectric when cold, in r²SCAN+rVV10, PBEsol and the LDA: it's right in 17, 15 and 17 of 19 (mark 80%). That passes.", "SrTiO₃'s permittivity between ±1 MV/cm at room temperature, from a fit that is probably extrapolated, and which of two directions in rutile a field lowers more, in r²SCAN+rVV10, PBEsol and the LDA: 1 value is off by 39%, 54% and 17%, or with signs 39%, 54% and 17% (mark 30%); the sign is right in 1, 1 and 1 of 1 (mark 100%). That misses.", "Undoped oxides' soft modes at room temperature, in r²SCAN+rVV10, PBEsol and the LDA: 11 values are off by a mean 17%, 27% and 15%, or with signs −14%, −27% and −9% (mark 15%). That misses.", "Undoped oxides' lattice constants at room temperature, in r²SCAN+rVV10, PBEsol and the LDA: 12 values are off by a mean 0.2%, 0.3% and 1.2%, or with signs −0.2%, −0.3% and −1.2% (mark 0.5%). That passes.", "Undoped oxides' optical permittivity, which for the first method is PBEsol's on its structure, in r²SCAN+rVV10, PBEsol and the LDA: 7 values are off by a mean 15%, 16% and 15%, or with signs 15%, 16% and 15% (mark 10%). That misses.", "Undoped oxides' gaps, mostly optical ones, in HSE06, the dielectric-dependent hybrid, r²SCAN+rVV10, PBEsol and the LDA: 18 values are off by a mean 8%, 6%, 29%, 42% and 40%, or with signs −2.6%, 3.0%, −29%, −42% and −40% (mark 10%); 11 changes are off by 38%, 20%, 38%, 48% and 43% of their mean size (mark 50%); the sign is right in 10, 11, 10, 9 and 10 of 11 (mark 80%). That passes.", "A ferroelectric cell's permittivity is that of one frozen domain. So a dopant or strain that makes it more polar can lower it here, and yet raise it at room temperature, by bringing the Curie point nearer. No such permittivity has a check against measurements.", "A finer k-mesh moved a soft mode's force constant by up to 0.1 eV/Å² in rutile, anatase and SrTiO₃, which is about 3% of a permittivity of 100, and 30% of one of 1,000. Equivalent axes can differ by as much. Four cases were repeated whole on finer meshes, which moved their gaps by under 1%.", "In the first 63 repeats in Quantum ESPRESSO, with other potentials, PBEsol's 1/ε differed by a median 3%. Soft crystals differed more: KTaO₃'s permittivity was about 330 here and 2,500 there, and BaO's 109 and 75.", "A doped cell is one arrangement, and not an average over them. So the arrangement, and the cell's shape, can decide the sign of a change, and of a trend with the share.", "The learned potential slightly favours polar forms. Of the first 135 cells that were searched again from another seed, two ended lower, by 1 and 4 meV per formula unit. "], "doubts": ["Some of these results are doubtful; see the notes after them."], "static_permittivity_along_a_b_c": {"r²SCAN+rVV10": [65.9, 35.0, 65.9], "PBEsol": [72.8, 39.2, 72.8], "LDA": [96.0, 59.2, 96.0]}, "mean_static_permittivity": {"r²SCAN+rVV10": 55.6, "PBEsol": 61.6, "LDA": 83.7}, "principal_static_permittivities": {"r²SCAN+rVV10": [32.3, 63.7, 70.9], "PBEsol": [36.2, 70.5, 78.1], "LDA": [53.3, 95.5, 102]}, "optical_permittivity_along_a_b_c": {"PBEsol on the r²SCAN+rVV10 structure": [5.79, 5.64, 5.79], "PBEsol": [5.82, 5.68, 5.82], "LDA": [5.95, 5.9, 5.95]}, "along c (the most polarisable axis in PBEsol)": {"static_permittivity's_numerical_range": {"r²SCAN+rVV10": [64.2, 67.8], "PBEsol": [70.6, 75.2], "LDA": [91.9, 101]}, "permittivity_between_fields_of_±1_MV_per_cm": {"r²SCAN+rVV10": 107, "PBEsol": 111, "LDA": 162}, "polarisation_gained_in_each_field_uC_per_cm2": {"r²SCAN+rVV10": [13.97, 4.88], "PBEsol": [14.26, 5.23], "LDA": [22.63, 5.82]}, "energy_stored_in_each_field_J_per_cm3": {"r²SCAN+rVV10": [5.12, 2.33], "PBEsol": [5.67, 2.49], "LDA": [2.76, 2.65]}}, "soft_mode_along_a_b_c_per_cm": {"r²SCAN+rVV10": [146, 177, 146], "PBEsol": [137, 167, 137], "LDA": [117, 191, 117]}, "its_share_of_the_ions'_permittivity": {"r²SCAN+rVV10": [0.12, 0.18, 0.12], "PBEsol": [0.22, 0.16, 0.22], "LDA": [0.21, 0.27, 0.21]}, "the_cell's_lowest_and_highest_optical_vibration_per_cm": {"PBEsol": [97, 805]}, "gap_eV": {"r²SCAN+rVV10": 2.44, "PBEsol": 2.06, "LDA": 1.96, "HSE06": 3.55, "dielectric-dependent hybrid": 3.61}, "dielectric-dependent_hybrid's_share_of_exact_exchange": 0.174, "space_group": {"r²SCAN+rVV10": "Cm, with a polar distortion", "PBEsol": "Cm, with a polar distortion", "LDA": "Cm, with a polar distortion"}, "a_b_c_A": {"r²SCAN+rVV10": [3.999, 4.031, 3.999], "PBEsol": [3.988, 4.016, 3.988], "LDA": [3.954, 3.965, 3.954]}, "angles_deg": {"r²SCAN+rVV10": [89.9, 90.0, 90.1], "PBEsol": [89.9, 90.0, 90.1], "LDA": [90.0, 90.0, 90.0]}, "volume_per_formula_unit_A3": {"r²SCAN+rVV10": 64.46, "PBEsol": 63.87, "LDA": 62.0}, "mean_polar_shift_of_Ti_along_a_b_c_A": {"r²SCAN+rVV10": [0.062, -0.122, -0.062], "PBEsol": [0.06, -0.117, -0.06], "LDA": [0.046, -0.085, -0.046]}, "polarisation_of_the_ions'_shifts_by_formal_charges_uC_per_cm2": {"r²SCAN+rVV10": 15.6, "PBEsol": 15.3, "LDA": 11.6}, "mean_angle_at_the_anions_that_join_octahedra_deg": {"r²SCAN+rVV10": 174.6, "PBEsol": 174.7, "LDA": 176.0}, "what_explains_them_in_r²SCAN+rVV10": {"by_element": {"Ba": {"mean_bond_A": 2.833, "shortest_bond_A": 2.755, "coordination": 11.9, "largest_shift_A": 0.11, "mean_PBEsol_born_charge_along_a_b_c_e": [2.79, 2.83, 2.79]}, "Ti": {"mean_bond_A": 1.957, "shortest_bond_A": 1.845, "coordination": 5.3, "largest_shift_A": 0.18, "mean_PBEsol_born_charge_along_a_b_c_e": [6.25, 6.0, 6.25]}, "Ta": {"mean_bond_A": 1.992, "shortest_bond_A": 1.971, "coordination": 6.0, "largest_shift_A": 0.04, "mean_PBEsol_born_charge_along_a_b_c_e": [7.93, 6.56, 7.93]}, "Ga": {"mean_bond_A": 2.043, "shortest_bond_A": 2.034, "coordination": 6.0, "largest_shift_A": 0.04, "mean_PBEsol_born_charge_along_a_b_c_e": [4.42, 4.23, 4.42]}, "O": {"largest_shift_A": 0.06, "mean_PBEsol_born_charge_along_a_b_c_e": [-3.01, -2.89, -3.01]}}, "framework's_bonds": {"ideal": 48, "lost": 0, "new": 0}, "valence_edge": {"over_the_mean_potential_at_the_oxygen_cores_eV": 122.21, "elements'_shares": {"O": 0.99}}, "conduction_edge": {"over_the_mean_potential_at_the_oxygen_cores_eV": 124.65, "elements'_shares": {"Ti": 0.78, "Ta": 0.14, "O": 0.07}}}, "changes": {"from": "perovskite BaTiO₃, stress-free", "1000 over the mean static permittivity": {"r²SCAN+rVV10": -2.5, "PBEsol": -1.7, "LDA": 0.7, "methods_agree_on_the_sign": "no"}, "the permittivity between fields of ±1 MV/cm along the most polarisable axis": {"r²SCAN+rVV10": 53.6, "PBEsol": 44.6, "LDA": -97.0, "methods_agree_on_the_sign": "no"}, "the gap, in eV": {"r²SCAN+rVV10": -0.31, "PBEsol": -0.26, "LDA": -0.17, "HSE06": -0.32, "dielectric-dependent hybrid": -0.27, "methods_agree_on_the_sign": "yes"}}, "r²SCAN+rVV10_structure": {"cell_A": [[7.998, -0.007, -0.003], [-0.007, 8.062, 0.007], [-0.003, 0.007, 7.998]], "fractional_positions": {"Ba": "0.0008 0.9910 0.9992; 0.0007 0.9912 0.4973; 0.0008 0.5030 0.9992; 0.0007 0.5030 0.4977; 0.5027 0.9912 0.9993; 0.5019 0.9909 0.4981; 0.5023 0.5030 0.9993; 0.5017 0.5030 0.4983", "Ti": "0.2600 0.2393 0.2488; 0.2568 0.7374 0.2494; 0.7602 0.2400 0.2398; 0.7512 0.2393 0.7400; 0.7561 0.7393 0.2439; 0.7506 0.7374 0.7432", "Ta": "0.2507 0.2499 0.7493", "Ga": "0.2504 0.7496 0.7496", "O": "0.2481 0.2519 0.0007; 0.9937 0.2537 0.2520; 0.2479 0.0107 0.2500; 0.2480 0.2519 0.5009; 0.9993 0.2519 0.7519; 0.2497 0.0055 0.7503; 0.2488 0.7519 0.0055; 0.9939 0.7528 0.2510; 0.2479 0.5056 0.2500; 0.2487 0.7518 0.4954; 0.9945 0.7519 0.7512; 0.2498 0.4966 0.7502; 0.7480 0.2537 0.0063; 0.4923 0.2537 0.2520; 0.7477 0.0085 0.2523; 0.7480 0.2537 0.5077; 0.4991 0.2519 0.7520; 0.7500 0.0107 0.7521; 0.7490 0.7528 0.0061; 0.4968 0.7527 0.2510; 0.7476 0.5080 0.2524; 0.7490 0.7527 0.5032; 0.5046 0.7518 0.7513; 0.7500 0.5056 0.7521"}}, "notes_on_the_results": {"doubts": ["In r²SCAN+rVV10, PBEsol and the LDA a field of 1 MV/cm seems to switch the cell to another polarisation or form, which may even lie slightly lower, so the permittivity between the fields includes that jump, and may not be reversible.", "In r²SCAN+rVV10, PBEsol and the LDA the cell is polar, so its permittivity may be a frozen ferroelectric's, and far from that at room temperature."]}, "run_times": ["a search with the learned potential PET-MAD (40 atoms): 200 s on 16 vCPUs (AMD EPYC).", "PBEsol relaxation in VASP, 4 runs (40 atoms): 352 to 883 s each on 32 vCPUs (AMD EPYC, Intel Xeon).", "PBEsol forces on displaced atoms in VASP, 8 runs (40 atoms): 1,376 to 2,654 s each on 32 vCPUs (AMD EPYC, Intel Xeon).", "r²SCAN+rVV10 relaxation in VASP (40 atoms): 2,121 s on 32 vCPUs (AMD EPYC).", "PBEsol permittivity and Born charges by perturbation theory in VASP, 2 runs (40 atoms): 2,486 to 3,630 s each on 32 vCPUs (AMD EPYC, Intel Xeon).", "r²SCAN+rVV10 forces on displaced atoms in VASP, 4 runs (40 atoms): 1,240 to 2,475 s each on 32 vCPUs (AMD EPYC, Intel Xeon).", "r²SCAN+rVV10 forces on a crystal that slides across the grid in VASP (40 atoms): 1,523 s on 16 vCPUs (Intel Xeon).", "r²SCAN+rVV10 relaxation under constant forces in VASP, 5 runs (40 atoms): 1,113 to 2,166 s each on 32 vCPUs (AMD EPYC, Intel Xeon).", "r²SCAN+rVV10 levels on a fine mesh in VASP (40 atoms): 1,081 s on 32 vCPUs (Intel Xeon).", "PBEsol relaxation under constant forces in VASP, 2 runs (40 atoms): 746 to 779 s each on 32 vCPUs (AMD EPYC).", "PBEsol levels on a fine mesh in VASP, 2 runs (40 atoms): 470 to 651 s each on 32 vCPUs (Intel Xeon).", "LDA relaxation in VASP (40 atoms): 600 s on 32 vCPUs (Intel Xeon).", "LDA forces on displaced atoms in VASP, 2 runs (40 atoms): 720 to 1,598 s each on 32 vCPUs (AMD EPYC, Intel Xeon).", "LDA permittivity and Born charges by perturbation theory in VASP (40 atoms): 3,065 s on 32 vCPUs (AMD EPYC).", "LDA relaxation under constant forces in VASP, 2 runs (40 atoms): 341 to 1,071 s each on 32 vCPUs (AMD EPYC, Intel Xeon).", "LDA levels on a fine mesh in VASP (40 atoms): 695 s on 32 vCPUs (AMD EPYC).", "HSE06 single point in VASP (40 atoms): 3,496 s on 32 vCPUs (AMD EPYC).", "dielectric-dependent hybrid single point in VASP (40 atoms): 1,161 s on 32 vCPUs (AMD EPYC)."]}